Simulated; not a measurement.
{"material": "Ta(110) on ThO₂(111) (fluorite structure)", "family": "metal films on oxides and halides", "design": {"metal": "Ta(110)", "substrate": "ThO2(111)"}, "interface": "Ta(110) on ThO₂(111) (fluorite structure)", "metal_structure": "bcc", "model": "A clean film on a clean face, at 0 K. It is strained to a common cell with at least six of its atoms to a layer, and never to a smaller one or a multiple of that, even where the two lattices match, so it usually meets the face at many different sites. The work of adhesion is the work to part them, or twice the metal's surface energy if that is less. The contact angle follows from it by the Young–Dupré equation.", "method": "r²SCAN+rVV10 with PAW at 450 eV, in the DFT code. The learned potential PET-MAD searched for the face's reconstruction and the film's placing, and DFT relaxed the lowest that it found, with the ceramic's lower half held and the film's outer layers rigid. There is no dipole correction. Each material's crystal and surface energy, and an insulator's band edges, were calculated once beforehand, and aren't among this design's timed runs.", "check_against_measurements": {"summary": "The work of adhesion was compared with published wetting, mostly read at second hand (Harding 1970, Ogino 1973, Li 1992, Gladkikh 2015, and others). Nearly all is of liquid drops, whose works were divided by 0.78, the median ratio of the liquids' measured tensions to the calculated surface energies. On 46 pairs, changes were 0.73 J/m² off, against 0.84 for predicting none, but changes of substrate alone were no better than predicting none, and Fe, Co and Ni on silica came out about 1 J/m² too low. So the least change is supported only for a change of metal. A single contact angle, fitted to all pairs, does better, at 0.60. Pairs that reacted in the laboratory were left out, though some are allowed here, such as Ti on MgO. The angle was not scored, and the height and the barrier are unchecked. Three pairs that were found later, on Y₂O₃ and BaTiO₃, were missed by 0.4 to 0.6 J/m², and leave those figures nearly as they are. Only 16 of the listed crystals were compared, so the rest are unchecked, as are films of Sb, Bi and compounds.", "properties": {"work of adhesion": {"bar": "missed, with an error in a change of 0.73 J/m² where at most 0.45 was allowed, and 73% of signs right where 80% were needed", "least_change_taken_as_resolved": "0.8 J/m²"}}, "failed": {"a work of adhesion's change between two substrates": "an error in a change of 0.68 J/m², against a bar of 0.45 and 0.60 for predicting no change"}}, "work_of_adhesion_J_per_m2": 1.57, "work_to_part_J_per_m2": 1.57, "work_to_part_before_sides_relax_J_per_m2": 2.31, "work_to_part_by_PET_MAD_J_per_m2": 1.24, "given_back_as_sides_relax_J_per_m2": {"film": 0.37, "ceramic": 0.37}, "contact_angle_degrees": 117, "metal_surface_energy_J_per_m2": 2.86, "ceramic_surface_energy_mean_of_both_faces_J_per_m2": 1.17, "first_layer_above_highest_ceramic_atom_angstrom": 1.81, "first_layer_to_nearest_ceramic_atom": {"Ta–O": {"least_angstrom": 2.1, "mean_angstrom": 2.48, "film_atoms": 12, "film_atoms_near_the_least": 9, "near_means_within_angstrom": 0.35}, "Ta–Th": {"least_angstrom": 3.21, "mean_angstrom": 3.4, "film_atoms": 12, "film_atoms_near_the_least": 9, "near_means_within_angstrom": 0.35}}, "in_the_top_angstrom_of_a_cell_of_the_bare_face": "1 O and 1 Th", "area_angstrom2": 94.6, "film_principal_strains": [0.0382, -0.011], "angle_as_laid_between_film_shortest_in_plane_bond_and_face_shortest_repeat_degrees": 23.4, "k_mesh": [4, 2, 1], "electron_barrier_with_HSE06_edges_eV": 1.73, "ceramic_HSE06_gap_on_its_mesh_eV": 6.26, "barrier_range_over_the_middle_atoms_eV": 0.33, "barrier_definition": "The bulk's HSE06 conduction edge, lined up on the electrostatic potential at the slab's middle atoms, less the slab's r²SCAN+rVV10 Fermi level. The range is the span of those atoms' line-ups. That span is between single sites of a thin, relaxed slab, and isn't the mean's error. In 173 test designs the innermost atoms alone moved the mean by at most about 0.25 eV.", "bulk_HSE06_and_r2SCAN_edges_seconds_on_16_CPUs": 8, "structure_relaxed_by_PET_MAD": {"cell_angstrom": [[5.926, 3.421, 0.0], [-3.951, 13.685, 0.0], [0.0, 0.0, 28.208]], "elements": ["O", "O", "O", "O", "O", "O", "O", "Th", "Th", "Th", "Th", "Th", "Th", "Th", "O", "O", "O", "O", "O", "O", "O", "O", "O", "O", "O", "O", "O", "O", "Th", "Th", "Th", "Th", "Th", "Th", "Th", "O", "O", "O", "O", "O", "O", "O", "O", "O", "O", "O", "O", "O", "O", "Th", "Th", "Th", "Th", "Th", "Th", "Th", "O", "O", "O", "O", "O", "O", "O", "Ta", "Ta", "Ta", "Ta", "Ta", "Ta", "Ta", "Ta", "Ta", "Ta", "Ta", "Ta", "Ta", "Ta", "Ta", "Ta", "Ta", "Ta", "Ta", "Ta", "Ta", "Ta", "Ta", "Ta", "Ta", "Ta", "Ta", "Ta", "Ta", "Ta", "Ta", "Ta", "Ta", "Ta", "Ta", "Ta", "Ta", "Ta", "Ta", "Ta", "Ta", "Ta", "Ta", "Ta", "Ta", "Ta", "Ta", "Ta"], "positions_angstrom": [[1.974, 12.545, 5.5], [-1.977, 12.545, 5.5], [3.949, 9.124, 5.5], [-0.001, 9.124, 5.5], [3.949, 2.282, 5.5], [-0.001, 2.282, 5.5], [1.974, 5.703, 5.5], [-0.002, 11.405, 6.263], [1.973, 14.827, 6.263], [1.973, 7.984, 6.263], [-1.977, 7.984, 6.263], [1.973, 1.142, 6.263], [3.948, 4.563, 6.263], [-0.002, 4.563, 6.263], [-1.977, 10.264, 7.082], [-0.001, 13.685, 7.082], [-0.001, 6.842, 7.082], [1.974, 10.264, 7.082], [5.924, 3.421, 7.082], [1.974, 3.421, 7.082], [3.949, 6.842, 7.082], [-0.0, 11.404, 8.637], [1.975, 14.825, 8.637], [1.975, 7.982, 8.637], [-1.975, 7.982, 8.637], [-1.975, 14.825, 8.637], [3.95, 4.561, 8.637], [-0.0, 4.561, 8.637], [-1.975, 10.264, 9.46], [0.0, 13.685, 9.46], [0.0, 6.842, 9.46], [1.975, 10.264, 9.46], [0.0, 0.0, 9.46], [1.975, 3.421, 9.46], [3.95, 6.842, 9.46], [1.931, 12.521, 10.329], [-1.965, 12.553, 10.293], [3.952, 9.158, 10.296], [0.017, 9.111, 10.296], [-0.044, 15.942, 10.329], [-0.003, 2.304, 10.297], [2.004, 5.688, 10.297], [-2.034, 10.178, 11.885], [0.041, 13.71, 12.055], [0.058, 6.748, 11.93], [2.015, 10.259, 12.004], [-0.107, -0.004, 11.887], [1.993, 3.46, 12.004], [3.894, 6.946, 11.931], [2.001, 12.551, 12.838], [-1.978, 12.549, 12.682], [3.963, 9.157, 12.72], [0.022, 9.096, 12.686], [3.966, 2.306, 12.839], [-0.015, 2.322, 12.689], [2.007, 5.7, 12.718], [-0.232, 11.241, 13.587], [2.073, 14.881, 13.534], [1.895, 8.051, 13.93], [-1.788, 7.915, 13.523], [1.719, 1.026, 13.587], [3.984, 4.762, 13.522], [0.018, 4.462, 13.92], [5.548, 16.89, 15.922], [5.237, 14.158, 15.554], [4.608, 11.233, 15.547], [3.477, 23.838, 15.71], [3.186, 20.918, 15.71], [3.023, 17.987, 15.556], [2.432, 15.093, 15.548], [8.076, 15.722, 16.086], [7.857, 12.836, 15.714], [0.649, 21.887, 15.714], [6.102, 22.328, 15.547], [5.798, 19.662, 16.086], [6.981, 17.719, 18.085], [6.599, 14.83, 18.092], [6.322, 11.987, 17.965], [4.97, 24.542, 17.971], [4.649, 21.705, 18.025], [4.286, 18.832, 18.092], [3.998, 15.995, 18.033], [3.73, 13.162, 18.065], [3.342, 10.286, 18.026], [2.006, 22.829, 17.97], [1.687, 20.011, 17.966], [1.41, 17.182, 18.066], [5.479, 16.856, 20.378], [5.15, 14.005, 20.378], [4.821, 11.154, 20.378], [3.504, 23.699, 20.378], [3.175, 20.848, 20.378], [2.845, 17.997, 20.378], [2.516, 15.146, 20.378], [8.113, 15.716, 20.378], [7.784, 12.865, 20.378], [0.541, 21.988, 20.378], [6.138, 22.559, 20.378], [5.808, 19.708, 20.378], [6.96, 17.712, 22.708], [6.631, 14.861, 22.708], [6.302, 12.01, 22.708], [4.985, 24.554, 22.708], [4.656, 21.703, 22.708], [4.327, 18.852, 22.708], [3.998, 16.001, 22.708], [3.668, 13.15, 22.708], [3.339, 10.299, 22.708], [2.022, 22.844, 22.708], [1.693, 19.993, 22.708], [1.364, 17.142, 22.708]]}, "structure_relaxed_by_DFT": {"cell_angstrom": [[5.926, 3.421, 0.0], [-3.951, 13.685, 0.0], [0.0, 0.0, 28.208]], "elements": ["O", "O", "O", "O", "O", "O", "O", "Th", "Th", "Th", "Th", "Th", "Th", "Th", "O", "O", "O", "O", "O", "O", "O", "O", "O", "O", "O", "O", "O", "O", "Th", "Th", "Th", "Th", "Th", "Th", "Th", "O", "O", "O", "O", "O", "O", "O", "O", "O", "O", "O", "O", "O", "O", "Th", "Th", "Th", "Th", "Th", "Th", "Th", "O", "O", "O", "O", "O", "O", "O", "Ta", "Ta", "Ta", "Ta", "Ta", "Ta", "Ta", "Ta", "Ta", "Ta", "Ta", "Ta", "Ta", "Ta", "Ta", "Ta", "Ta", "Ta", "Ta", "Ta", "Ta", "Ta", "Ta", "Ta", "Ta", "Ta", "Ta", "Ta", "Ta", "Ta", "Ta", "Ta", "Ta", "Ta", "Ta", "Ta", "Ta", "Ta", "Ta", "Ta", "Ta", "Ta", "Ta", "Ta", "Ta", "Ta", "Ta", "Ta"], "positions_angstrom": [[1.974, 12.545, 5.5], [-1.977, 12.545, 5.5], [3.949, 9.124, 5.5], [-0.001, 9.124, 5.5], [3.949, 2.282, 5.5], [-0.001, 2.282, 5.5], [1.974, 5.703, 5.5], [-0.002, 11.405, 6.263], [1.973, 14.827, 6.263], [1.973, 7.984, 6.263], [-1.977, 7.984, 6.263], [1.973, 1.142, 6.263], [3.948, 4.563, 6.263], [-0.002, 4.563, 6.263], [-1.977, 10.264, 7.082], [-0.001, 13.685, 7.082], [-0.001, 6.842, 7.082], [1.974, 10.264, 7.082], [5.924, 3.421, 7.082], [1.974, 3.421, 7.082], [3.949, 6.842, 7.082], [-0.0, 11.404, 8.637], [1.975, 14.825, 8.637], [1.975, 7.982, 8.637], [-1.975, 7.982, 8.637], [-1.975, 14.825, 8.637], [3.95, 4.561, 8.637], [-0.0, 4.561, 8.637], [-1.975, 10.264, 9.46], [0.0, 13.685, 9.46], [0.0, 6.842, 9.46], [1.975, 10.264, 9.46], [0.0, 0.0, 9.46], [1.975, 3.421, 9.46], [3.95, 6.842, 9.46], [1.943, 12.525, 10.307], [-1.962, 12.552, 10.258], [3.951, 9.151, 10.274], [0.022, 9.114, 10.269], [-0.033, 15.948, 10.308], [0.004, 2.305, 10.269], [2.0, 5.689, 10.274], [-2.007, 10.196, 11.839], [0.035, 13.705, 11.982], [0.059, 6.757, 11.875], [2.011, 10.256, 11.943], [-0.074, 0.008, 11.84], [1.986, 3.457, 11.944], [3.907, 6.937, 11.875], [1.999, 12.549, 12.789], [-1.974, 12.546, 12.63], [3.96, 9.15, 12.695], [0.021, 9.108, 12.654], [3.966, 2.299, 12.789], [-0.002, 2.307, 12.655], [2.003, 5.699, 12.695], [-0.194, 11.291, 13.529], [2.068, 14.879, 13.425], [1.874, 8.065, 13.877], [-1.786, 7.923, 13.439], [1.784, 1.029, 13.53], [3.993, 4.757, 13.44], [0.019, 4.433, 13.88], [5.536, 16.886, 15.842], [5.198, 14.144, 15.537], [4.585, 11.208, 15.506], [3.458, 23.789, 15.71], [3.189, 20.879, 15.686], [2.991, 17.958, 15.54], [2.406, 15.075, 15.484], [8.069, 15.719, 16.02], [7.822, 12.852, 15.686], [0.6, 21.894, 15.709], [6.071, 22.32, 15.506], [5.798, 19.663, 16.021], [6.964, 17.708, 18.022], [6.585, 14.812, 18.01], [6.293, 11.979, 17.901], [4.957, 24.528, 17.918], [4.622, 21.706, 17.968], [4.265, 18.828, 18.008], [3.992, 15.992, 17.938], [3.72, 13.162, 17.977], [3.329, 10.26, 17.967], [1.989, 22.824, 17.918], [1.668, 19.992, 17.9], [1.405, 17.173, 17.978], [5.467, 16.845, 20.251], [5.138, 13.994, 20.251], [4.809, 11.143, 20.251], [3.492, 23.688, 20.251], [3.163, 20.836, 20.251], [2.834, 17.986, 20.251], [2.504, 15.134, 20.251], [8.101, 15.705, 20.251], [7.772, 12.854, 20.251], [0.529, 21.977, 20.251], [6.126, 22.547, 20.251], [5.797, 19.696, 20.251], [6.949, 17.7, 22.581], [6.62, 14.849, 22.581], [6.29, 11.998, 22.581], [4.974, 24.543, 22.581], [4.644, 21.692, 22.581], [4.315, 18.841, 22.581], [3.986, 15.99, 22.581], [3.657, 13.139, 22.581], [3.328, 10.288, 22.581], [2.011, 22.832, 22.581], [1.682, 19.981, 22.581], [1.352, 17.13, 22.581]]}, "notes_on_the_results": {"warnings": ["The ceramic's top, from which the height is taken, is at its highest O, and 0.46 Å above the bare face's. Of the atoms in its outer 1 Å, 4 of 7 O have risen by 0.11 to 0.46 Å and 2 of 7 Th have risen by 0.13 Å. The rest have kept their heights within 0.1 Å."]}, "run_times": ["search of a film's placings with PET-MAD (111 atoms): 112 s on 16 vCPUs (AMD EPYC).", "r²SCAN+rVV10 relaxation of a slab, 5 runs (48 to 111 atoms): 40 to 525 s each on 16 vCPUs (AMD EPYC, Intel Xeon).", "r²SCAN+rVV10 levels of a slab (111 atoms): 89 s on 16 vCPUs (AMD EPYC)."]}